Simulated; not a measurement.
{"formula": "Ru2Rh5Pt2", "space_group": "P-1", "property": "optical response and colour of a metal", "method": {"name": "r²SCAN", "program": "dft", "known_error": "In our tests on 21 metals, its reflectance near 633 nm missed the measured one by 4 percentage points in the median, but by 19 to 28 in copper, TiN and AuAl₂, and in an earlier test by 38 in VN."}, "notes": ["The spectrum is that of independent particles, without local fields or spin–orbit coupling. The free electrons' damping isn't calculated, but taken as 0.1 eV. The transitions between bands are smeared by 0.1 eV, and their lifetimes, which would smooth peaks and dips, are left out.", "A reflectance is a flat surface's at normal incidence, and the colour is that of its mirror reflection in daylight. They and ε are means over polarisations. The film is free-standing and has that mean ε, and the sunlight is AM1.5G. The sphere is far smaller than the wavelength, and a value for a range is a mean over photon energy.", "The lowest plasmon is taken as the first energy at which ε₁ rises through zero with an ε₂ under 2, or under 5 if that zero is sharp. The strongest peak of energy loss can lie far higher. Over 8 eV ε₁ often grazes zero, so the plasmon can be many eV wide, and another zero could have counted. Its energy hasn't been tested against measurement."], "values": {"unscreened_plasma_energy_of_free_electrons_eV": 6.07, "least_unscreened_plasma_energy_over_polarisations_eV": 5.79, "polarisation_of_plasmon_and_onset": "none, as they are those of the mean ε", "lowest_plasmon_eV": 9.0, "interband_onset_eV": null, "reflectance_percent": {"450 nm": 77, "550 nm": 80, "633 nm": 81, "650 nm": 81}, "permittivity_at_633_nm": {"ε1": -36, "ε2": 35}, "interband_ε2": {"0.5 eV": 294, "0.75 eV": 142, "1 eV": 85, "1.25 eV": 64, "1.5 eV": 52, "2 eV": 33, "3 eV": 17, "5 eV": 4.0}, "plasmonic_quality_−ε1/ε2_at_633_nm": 1.0, "colour_CIELAB": {"L*": 92, "a*": 0, "b*": 2, "C*": 2}, "sunlight_absorbed_by_an_opaque_piece_percent": 17, "daylight_through_a_10_nm_film_percent": 9, "width_of_hyperbolic_range_eV": 0.0, "absorption_of_a_small_sphere_in_water_um2_per_um3": {"400 to 700 nm": 6.3, "700 to 1350 nm": 1.4}, "mean_interband_ε2_from_800_to_2500_nm": 110}, "structure": {"cell": {"a": 4.678, "b": 4.689, "c": 6.059, "alpha": 74.9, "beta": 82.55, "gamma": 80.36}, "sites": [["Ru", "2i", 0.4462, 0.2248, 0.1096], ["Rh", "1a", 0, 0, 0], ["Rh", "2i", 0.1126, 0.56, 0.7855], ["Rh", "2i", 0.2266, 0.1054, 0.5563], ["Pt", "2i", 0.3298, 0.6678, 0.3305]], "relaxed_in": "r²SCAN", "starting_structure": "a calculated one from the Alexandria database"}, "ground_state": {"method": "r²SCAN", "program": "dft", "energy_above_hull_meV_per_atom": 24, "magnetic_order": "none"}, "notes_on_the_results": {"notes": ["The free electrons' plasma energy is 6.07 eV (6.3 at 38° from a, 6.1 at 11° from b and 5.8 at 41° from c). With the transitions between bands, the lowest plasmon lies at 9.00 eV, where the mean ε₁ rises through zero and ε₂, with the free electrons' part, is 1.8.", "The mean ε₂ of the transitions between bands is already over 1 at 0.3 eV, the lowest energy that is looked at, so no onset is given. A clear window, in which it stays under 1 just above the plasmon, is looked for only where the plasmon lies under 5 eV.", "The absorption of a small sphere of it in water has no strong, clear peak between 0.5 and 5 eV, but rises to 78 μm² per μm³ by 5 eV. The sphere's plasmon needs ε₁ near −3.5 and a small ε₂."]}, "run_times": {"this_property": ["r²SCAN single point with independent-particle optics (9 atoms, 486 k-points, 163 bands, k·p interpolation between the k-points): 1.7 min on 16 vCPUs (AMD EPYC)."]}}